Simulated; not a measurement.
{"formula": "Ba2CuWO6", "space_group": "I4/mmm", "property": "a calculation that gave no result", "of": {"calculation": "magnetocrystalline anisotropy", "settings": {"functional": "r2SCAN", "self-consistent": false}}, "method": {"name": "magnetocrystalline anisotropy, for the crystal as relaxed in r²SCAN+U (U = 3 eV on Cu and 3 eV on W)", "program": "dft"}, "notes": ["The remaining notes are on the crystal's structure and ground state.", "A measured crystal that otherwise matches it is reported with a distortion to a lower symmetry, which the calculated one lacks.", "In our tests on ten oxides and oxychlorides of divalent Cu, the gap in r²SCAN with a U missed measured ones by 0.4 eV on average, and was from 1.0 too narrow to 0.4 too wide.", "r²SCAN+U can choose the wrong magnetic order, or give one to a crystal that really has none."], "structure": {"cell": {"a": 5.557, "c": 8.74}, "sites": [["Ba", "4d", 0, 0.5, 0.25], ["Cu", "2a", 0, 0, 0], ["W", "2b", 0, 0, 0.5], ["O", "4e", 0, 0, 0.2811], ["O", "8h", 0.2543, 0.2543, 0]], "relaxed_in": "r²SCAN+U (U = 3 eV on Cu and 3 eV on W)", "starting_structure": "a measured one from the Crystallography Open Database"}, "ground_state": {"method": "r²SCAN+U", "program": "dft", "energy_above_hull_meV_per_atom": 4, "magnetic_order": "antiferromagnetic"}, "notes_on_the_results": {"notes": ["The anisotropy is not settled, since second variation couldn't be solved, and self-consistent runs alone aren't made for an order of so low a symmetry. The finest k-mesh has 32 points, with a smearing of 0.05 eV.", "The remaining notes are on the crystal's structure and ground state.", "The crystal's relaxation began in space group I4/m with 10 atoms in the primitive cell, and ended within 0.03 Å of the higher symmetry of space group I4/mmm."]}, "run_times": {"this_calculation": ["r²SCAN single point with force-theorem magnetic anisotropy, stopped by an error (20 atoms, 32 k-points, spin-polarised): 22 s on 16 vCPUs (AMD EPYC).", "r²SCAN single point (20 atoms, 32 k-points, spin-polarised): 42 s on 4 vCPUs (AMD EPYC).", "pymatgen, Ewald sums of magnetic dipoles: 1 s on 4 vCPUs (Intel Xeon).", "Together these used 8.7 vCPU-minutes."]}}